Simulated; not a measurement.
{"formula": "As2Se3", "space_group": "P2_1/c", "property": "a dopant's or impurity's charge states, levels and formation energy", "of": {"defect": "Sr on As's site", "site": ["As", "4e", 0.3747, 0.1973, 0.7645]}, "series": ["Guests on As's site in As2Se3 (P2_1/c)", "Sr on As's site in different crystals"], "results": {"r²SCAN+rVV10": {"method": {"name": "r²SCAN+rVV10 supercell at one k-point, searched from several starting structures in PBEsol, corrected for its size, and set against HSE06's band edges, with the energies of the states that are stable or nearly so from a larger supercell of 120 atoms at four k-points", "program": "VASP 6.6.1 for the supercells and the alignment of the band edges, and our DFT code for the host's permittivities, gap in HSE06 and competing phases, with our own scripts for the search, the relaxations and the size correction", "known_error": "As it's run here, 23 levels of single acceptors were 0.20 eV from measured ones on average, or 48% of their mean depth, and mostly too deep. It gave no value for 1 more, which may be the harder ones. The tests of the method as it's run here weren't blind: the calculation, and our rules for which values count, were refined after results on those cases had been seen, though nothing was fitted to them. With earlier builds and no larger supercell, a blind test missed our pass mark on 15 acceptors, whose depths were 0.20 eV from measured ones on average (75% of the mean depth), and mostly too large. Formation energies were checked only for 8 interstitial 3d metals in Si, and were 0.43 eV (16%) from measured ones on average, and mostly too low.", "formation_energies": "They are VASP's, all raised by 0.01 eV, which is our DFT code's difference from it on single points at a charge of −1, each with its own elements. That is because VASP's PAW files here are lighter."}, "values": {"host_band_gap_in_HSE06_eV": 2.0, "stable_charges": [3, 1, -1], "further_charges_may_be_stable": true, "transition_levels": [{"charges": "+3/+1", "above_valence_band_eV": 0.06, "below_conduction_band_eV": 1.94}, {"charges": "+1/-1", "above_valence_band_eV": 0.79, "below_conduction_band_eV": 1.21}], "formation_energy_with_fermi_level_at_valence_band_top_eV": {"+3": 0.52, "+1": 0.63, "0": 1.61, "-1": 2.21}, "formation_energy_with_fermi_level_in_mid_gap_eV": 1.21, "growth_for_these_energies": {"favours_the_defect": "most", "chemical_potentials_from_elements_at_0_K_eV": {"Sr": -4.79, "As": -0.34}, "in_equilibrium_with": ["solid SrAsSe₃ (structure by analogy)"]}, "capture_of_a_carrier": {"check_of_the_relaxation_energy": {"method": "r²SCAN+rVV10 in VASP, on its own structures, corrected for each cell's size", "in_the_first_supercell_at_one_k_point_eV": 0.71, "in_120_atoms_with_four_k_points_eV": 0.7}, "charge_before": 0, "captures": "electron", "zero_phonon_line_eV": 1.41, "relaxation_energy_eV": 0.71, "mean_phonon_energy_meV": 14, "huang_rhys_factor": 52.2, "classical_barrier_to_nonradiative_capture_eV": 0.17, "emission_peak_if_radiative_eV": 0.7, "emission_width_at_300_K_eV": 0.46}}, "bader_charges": {"method": "Bader's partition of r²SCAN+rVV10's density in our DFT code, on VASP's structures and spins, in units of e. They are usually much smaller than formal charges.", "by_the_cell's_charge": {"+3": {"guest": 1.53, "atom_that_it_replaces": 0.55, "nearest_neighbours": [{"element": "As", "count": 1, "mean_charge": 0.42, "in_the_perfect_crystal": 0.53}, {"element": "Se", "count": 7, "mean_charge": -0.41, "in_the_perfect_crystal": -0.36}]}, "+1": {"guest": 1.5, "atom_that_it_replaces": 0.55, "nearest_neighbours": [{"element": "As", "count": 1, "mean_charge": 0.41, "in_the_perfect_crystal": 0.53}, {"element": "Se", "count": 8, "mean_charge": -0.43, "in_the_perfect_crystal": -0.36}]}, "−1": {"guest": 1.49, "atom_that_it_replaces": 0.55, "nearest_neighbours": [{"element": "As", "count": 1, "mean_charge": 0.4, "in_the_perfect_crystal": 0.53}, {"element": "Se", "count": 8, "mean_charge": -0.53, "in_the_perfect_crystal": -0.36}]}}}, "second_code": {"method": "Our DFT code repeated the stable states in r²SCAN+rVV10 as single points on VASP's structures and spins, with its own PAW files and its own energies of the elements. It then searched each for a lower electronic state, with the spin free and the atoms held. The structures, the band edges, any change in a larger supercell and any hydrogen-like estimate are taken from the first calculation, so those aren't checked.", "levels_above_valence_band": {"(+1/−1)": {"VASP_eV": 0.79, "dft_eV": 0.8, "difference_as_percent_of_the_gap": 0.6}}, "formation_energy_from_the_elements_in_mid_gap": {"VASP_eV": -3.25, "dft_eV": -3.24, "difference_as_percent": 0.4}, "search_by_charge": {"+3": "It found no state more than 0.05 eV lower.", "+1": "It found no state more than 0.05 eV lower.", "−1": "It found no state more than 0.05 eV lower."}}}, "HSE06": {"method": {"name": "HSE06 supercell at one k-point, with the atoms relaxed from where r²SCAN+rVV10 left them after a search in PBEsol, and corrected for its size, with r²SCAN+rVV10's changes of energy in a larger supercell of 120 atoms at four k-points", "program": "Our DFT code, after the semilocal runs in VASP 6.6.1, with our own scripts for the search, the relaxations and the size correction", "known_error": "As it's run here, 22 levels of single acceptors were 0.12 eV from measured ones on average, or 29% of their mean depth. It gave no value for 2 more, which may be the harder ones. The tests of the method as it's run here weren't blind: the calculation, and our rules for which values count, were refined after results on those cases had been seen, though nothing was fitted to them."}, "values": {"host_band_gap_eV": 2.04, "stable_charges": null, "transition_levels": [{"charges": "+3/+1", "above_valence_band_eV": null, "below_conduction_band_eV": null}, {"charges": "+1/-1", "above_valence_band_eV": 0.94, "below_conduction_band_eV": 1.1}]}}, "DD-RSH-CAM": {"method": {"name": "DD-RSH-CAM supercell at one k-point, with the atoms relaxed from where r²SCAN+rVV10 left them after a search in PBEsol, and corrected for its size, with r²SCAN+rVV10's changes of energy in a larger supercell of 120 atoms at four k-points", "program": "Our DFT code, after the semilocal runs in VASP 6.6.1, with our own scripts for the search, the relaxations and the size correction", "known_error": "As it's run here, 20 levels of single acceptors were 0.53 eV from measured ones on average, or 122% of their mean depth, and mostly too deep. We count that as a miss. It gave no value for 4 more, which may be the harder ones. The tests of the method as it's run here weren't blind: the calculation, and our rules for which values count, were refined after results on those cases had been seen, though nothing was fitted to them."}, "values": {"host_band_gap_eV": 2.16, "stable_charges": null, "transition_levels": [{"charges": "+3/+1", "above_valence_band_eV": null, "below_conduction_band_eV": null}, {"charges": "+1/-1", "above_valence_band_eV": 1.0, "below_conduction_band_eV": 1.15}]}}}, "agreement": "This defect has no settled list of stable charges in HSE06 or DD-RSH-CAM, so the functionals aren't compared on those, or on whether it has donor or acceptor levels. The one level that can be compared is (+1/−1): r²SCAN+rVV10, HSE06 and DD-RSH-CAM put it 40%, 46% and 46% of the way up their gaps, and differ by 6% of the gap. Levels that aren't settled in HSE06 and DD-RSH-CAM are left out of this comparison, and may differ more. These results aren't independent: the hybrids start from r²SCAN+rVV10's structures and spins, or from each other's, and try no other charge, and r²SCAN+rVV10 takes HSE06's band edges.", "formation_energy_from_the_elements_in_mid_gap": {"about": "The guest comes from its element at 0 K, and any atom that it replaces returns to its own, so no compound limits their chemical potentials. The Fermi level is in the middle of HSE06's gap, and each method has its own lowest charge there. The elements have r²SCAN's structures and magnetic orders in each method, but for weak moments and moves worth under 0.05 eV, and any change that r²SCAN found in a larger supercell is added in each. Unless it's noted otherwise, the r²SCAN and rev-vdW-DF2 values are VASP's, shifted by our DFT code's difference from it on single points in r²SCAN. The HSE06 value comes from the same code and supercells as its levels, with no dispersion forces. The rev-vdW-DF2 value comes from single points in VASP on r²SCAN's structures and spins, at each charge within 0.5 eV of the lowest in r²SCAN. HSE06's and rev-vdW-DF2's formation energies haven't been checked against measurements.", "r²SCAN+rVV10": {"program": "VASP, shifted towards our DFT code", "charge": -1, "energy_eV": -3.24}, "HSE06": {"no_value": "It isn't settled in this method."}, "rev-vdW-DF2": {"program": "VASP, shifted towards our DFT code", "charge": -1, "energy_eV": -2.9}, "agreement": {"on_the_sign": "they agree", "spread_eV": 0.34, "spread_as_percent_of_the_mean_size": 11}}, "explaining_quantities": {"about": "These are for the first supercell, and the charges that came out stable, except those whose energy is only an estimate. Each functional relaxes from the last one's structure, and stops once it's predicted to gain under 8 meV more (16 in r²SCAN, after its first step), so distances may be a few hundredths of an Å off its own minimum, or still the last one's. One k-point can split bonds that should be equal, by as much as 6% for a soft centre in a narrow gap, and so a splitting of that size doesn't show a real distortion. A guest's move off its site may be false too. Orbitals are Kohn–Sham ones at the supercell's one k-point, which misses the band edges, and count from that functional's own valence-band top with no correction for the cell's charge, so they aren't transition levels. The nearest atoms needn't all be bonded.", "host_band_edges_on_r²SCAN+rVV10's_structure_with_the_mean_potentials_aligned": {"r²SCAN+rVV10": {"valence_band_top_eV": 0.0, "conduction_band_bottom_eV": 1.48}, "HSE06": {"valence_band_top_eV": -0.25, "conduction_band_bottom_eV": 1.75}}, "host_static_permittivity_in_r²SCAN_principal_values": [7.4, 12.0, 14.9], "r²SCAN+rVV10": {"moments_and_shares": "within VASP's atomic spheres", "nearest_atoms_of_the_replaced_atom_Å": {"Se": [2.41, 2.42, 2.44]}, "by_charge": {"+3": {"nearest_atoms_Å": {"Se": [3.04, 3.07, 3.1, 3.18, 3.23, 3.27, 3.27], "As": [3.4]}, "guest_off_its_site_Å": 1.42, "largest_move_of_a_host_atom_Å": 0.87, "the_cell's_moment_μB": 0, "highest_filled_orbital": {"eV": -0.13, "percent_on_the_guest": 0}, "lowest_empty_orbital": {"eV": 1.23, "percent_on_the_guest": 2}}, "+1": {"nearest_atoms_Å": {"Se": [3.07, 3.1, 3.1, 3.16, 3.17, 3.21, 3.27, 3.46], "As": [3.22]}, "guest_off_its_site_Å": 1.26, "largest_move_of_a_host_atom_Å": 0.96, "the_cell's_moment_μB": 0, "highest_filled_orbital": {"eV": 0.02, "percent_on_the_guest": 2}, "lowest_empty_orbital": {"eV": 1.52, "percent_on_the_guest": 1}}, "-1": {"nearest_atoms_Å": {"Se": [3.0, 3.06, 3.08, 3.09, 3.3, 3.33, 3.34, 3.66], "As": [3.31]}, "guest_off_its_site_Å": 0.84, "largest_move_of_a_host_atom_Å": 0.46, "the_cell's_moment_μB": 0, "highest_filled_orbital": {"eV": 0.25, "percent_on_the_guest": 2}, "lowest_empty_orbital": {"eV": 1.58, "percent_on_the_guest": 1}}}}, "HSE06": {"moments_and_shares": "Hirshfeld's and Voronoi's, in our DFT code", "nearest_atoms_of_the_replaced_atom_Å": {"Se": [2.4, 2.41, 2.43]}, "by_charge": {"+3": {"is_settled": false, "nearest_atoms_Å": {"Se": [3.03, 3.09, 3.1, 3.2, 3.21, 3.25, 3.28], "As": [3.44]}, "guest_off_its_site_Å": 1.43, "largest_move_of_a_host_atom_Å": 0.92, "the_cell's_moment_μB": 0, "highest_filled_orbital": {"eV": -0.13, "percent_on_the_guest": 0}, "lowest_empty_orbital": {"eV": 1.85, "percent_on_the_guest": 3}}, "+1": {"is_settled": false, "nearest_atoms_Å": {"Se": [3.05, 3.1, 3.11, 3.17, 3.18, 3.19, 3.28, 3.47], "As": [3.25]}, "guest_off_its_site_Å": 1.25, "largest_move_of_a_host_atom_Å": 0.95, "the_cell's_moment_μB": 0, "highest_filled_orbital": {"eV": 0.02, "percent_on_the_guest": 2}, "lowest_empty_orbital": {"eV": 2.1, "percent_on_the_guest": 1}}, "-1": {"is_settled": false, "nearest_atoms_Å": {"Se": [2.97, 3.03, 3.03, 3.11, 3.35, 3.36, 3.37, 3.68], "As": [3.35]}, "guest_off_its_site_Å": 0.78, "largest_move_of_a_host_atom_Å": 0.46, "the_cell's_moment_μB": 0, "highest_filled_orbital": {"eV": 0.28, "percent_on_the_guest": 2}, "lowest_empty_orbital": {"eV": 2.16, "percent_on_the_guest": 1}}}}, "DD-RSH-CAM": {"moments_and_shares": "Hirshfeld's and Voronoi's, in our DFT code", "nearest_atoms_of_the_replaced_atom_Å": {"Se": [2.4, 2.41, 2.43]}, "by_charge": {"+3": {"is_settled": false, "nearest_atoms_Å": {"Se": [3.04, 3.09, 3.1, 3.2, 3.2, 3.25, 3.28], "As": [3.42]}, "guest_off_its_site_Å": 1.42, "largest_move_of_a_host_atom_Å": 0.93, "the_cell's_moment_μB": 0, "highest_filled_orbital": {"eV": -0.13, "percent_on_the_guest": 0}, "lowest_empty_orbital": {"eV": 1.95, "percent_on_the_guest": 3}}, "+1": {"is_settled": false, "nearest_atoms_Å": {"Se": [3.05, 3.1, 3.11, 3.17, 3.18, 3.19, 3.28, 3.47], "As": [3.25]}, "guest_off_its_site_Å": 1.25, "largest_move_of_a_host_atom_Å": 0.96, "the_cell's_moment_μB": 0, "highest_filled_orbital": {"eV": 0.02, "percent_on_the_guest": 2}, "lowest_empty_orbital": {"eV": 2.23, "percent_on_the_guest": 1}}, "-1": {"is_settled": false, "nearest_atoms_Å": {"Se": [2.97, 3.03, 3.04, 3.1, 3.34, 3.36, 3.36, 3.68], "As": [3.35]}, "guest_off_its_site_Å": 0.79, "largest_move_of_a_host_atom_Å": 0.46, "the_cell's_moment_μB": 0, "highest_filled_orbital": {"eV": 0.27, "percent_on_the_guest": 2}, "lowest_empty_orbital": {"eV": 2.29, "percent_on_the_guest": 1}}}}}, "structure": {"host": {"relaxed_in": "r²SCAN+rVV10", "relaxed_by": "our DFT code", "cell": {"a": 4.322, "b": 9.996, "c": 12.807, "beta": 109.2}, "sites": [["As", "4e", 0.108, 0.1757, 0.4892], ["As", "4e", 0.3747, 0.1973, 0.7645], ["Se", "4e", 0.1281, 0.6193, 0.5974], ["Se", "4e", 0.3178, 0.0911, 0.3468], ["Se", "4e", 0.4401, 0.702, 0.3782]], "starting_structure": "a measured one from the Crystallography Open Database"}, "defect_in_r²SCAN+rVV10": {"supercell_vectors_Å": [[0.0, 9.996, 0.0], [0.104, 0.0, 12.094], [12.967, 0.0, 0.006]], "the_16_nearest_atoms_from_the_guest_by_charge_Å": {"+3": [["Se", -2.05, -1.87, -1.24], ["Se", 1.99, 1.25, 1.99], ["Se", -2.22, 0.36, 2.12], ["Se", 2.53, -1.63, -1.04], ["Se", 0.43, 2.9, 1.36], ["Se", -2.17, 2.07, -1.29], ["Se", 0.41, -2.8, 1.64], ["As", 0.85, 1.12, -3.09], ["As", -0.34, -2.71, -2.83], ["As", -3.74, 1.18, 0.39], ["Se", 2.61, 2.5, -2.0], ["As", -1.38, 2.44, 3.05], ["As", 1.94, -3.75, -0.04], ["As", -2.55, -3.91, -0.05], ["As", -3.57, 0.89, -2.96], ["Se", -0.04, 1.27, 4.69]], "+1": [["Se", 2.04, 1.81, -1.39], ["Se", -2.07, -2.01, -1.13], ["Se", 1.77, 1.14, 2.28], ["Se", -2.31, 0.2, 2.14], ["Se", 2.37, -1.91, -0.91], ["Se", 0.22, 2.78, 1.59], ["As", 0.73, 0.8, -3.03], ["Se", -2.29, 1.95, -1.29], ["Se", 0.31, -3.01, 1.67], ["As", -3.82, 1.07, 0.42], ["As", -0.42, -2.91, -2.75], ["As", -1.58, 2.25, 3.23], ["As", 1.8, -4.07, 0.01], ["As", -3.8, 0.78, -2.9], ["As", -2.63, -4.07, 0.02], ["Se", -0.07, 2.82, -4.01]], "-1": [["Se", 2.39, -0.26, 1.8], ["Se", 1.98, 1.63, -1.65], ["Se", -2.41, -0.01, 1.91], ["Se", 0.02, 2.8, 1.31], ["Se", -2.13, -2.19, -1.24], ["As", 0.67, 0.49, -3.21], ["Se", -2.41, 1.73, -1.51], ["Se", 2.18, -2.28, -1.12], ["Se", 0.16, -3.31, 1.54], ["As", -1.54, 2.08, 2.9], ["As", -3.93, 0.8, 0.19], ["As", 2.63, 1.79, 2.81], ["As", -0.57, -3.11, -2.92], ["Se", -0.23, 0.72, 4.5], ["As", 1.56, -4.41, -0.14], ["As", 4.72, 0.71, 0.18]]}}}, "notes": {"on all the methods": ["Charges from +3 to −1 were calculated, in a supercell of 60 atoms whose images lie 10.0 Å apart. There, at one mean-value k-point, away from Γ, VASP relaxed 75 defect structures with PBEsol, and then, with r²SCAN+rVV10, the best at each charge that the defect held. A relaxation stops, often at its first step in the second functional, once it is predicted to gain under 4 meV more in the first or 8 meV in the second (16 after its first step), and that gain is counted. One that runs out of steps may have up to 50 meV left. The size correction (after Kumagai and Oba) uses a static permittivity of 7.4 to 14.9 by axis. Of the structures in PBEsol, 40 began from random distortions on the reported site, at charges of +3, +1, 0 and −1, and two of these came to no usable end. Where PBEsol left other forms near the best there, the lowest few were relaxed in r²SCAN+rVV10 too. Last, two in PBEsol began from the best structure of a nearby charge. That stage, with its finds carried to nearby charges, lowered the first supercell's own state by 0.25 eV at 0. Since the first supercell's size can decide between close structures, three more of them, at charges of +3 and +1, were relaxed in r²SCAN+rVV10 in a larger one too. No clearly lower state came of that. Each of two sites of As had its own search through the charges. The numbers here are for the site As2, on which the defect costs least in r²SCAN+rVV10, to within 0.05 eV, at a charge of +1.", "The levels on the other site are only for information, and are from r²SCAN+rVV10's energies in the first supercell, counted from HSE06's valence-band top. On As1 it costs 0.06 eV less in mid-gap, and has (+1/−1) at 0.73 eV.", "This Sr has no valence electron left to give once the defect's charge is −1, so at +1 and +3 the further holes are on the host's atoms.", "Only the nearest neighbours are listed, so longer bonds may be left out.", "An element's sites are numbered in the order in which the structure lists them.", "Every value leaves out spin–orbit coupling, which in r²SCAN+rVV10 hardly changes the host's gap.", "The host was relaxed with its symmetry kept. On a coarser k-mesh that both codes took, VASP's gap with the supercell's PAW files differs from our DFT code's in HSE06 by −0.006 eV (−0.3%), and in DD-RSH-CAM by +0.011 eV (+0.5%).", "DD-RSH-CAM's share of exact exchange comes from the electronic permittivity in r²SCAN, and wasn't made self-consistent. Fitted to the screening in the random-phase approximation on r²SCAN's bands, its inverse range is 1.20 Å⁻¹.", "The search can still miss a lower structure. In 91 settled defects of a random sample, twelve further random starting structures at each charge that they held lowered the least energy at some Fermi level by over 0.1 eV in 11, in r²SCAN's first supercell. The median of those falls was 0.4 eV (17% of the gap), and the largest 1.9 eV. Counting unstable charges too, 27 of 424 states fell by over 0.1 eV. This record's values include no such further random structures.", "At a charge of 0, the stage with random starts replaced the search's earlier state, for a gain of under 0.5 eV. That earlier state didn't go on to any larger supercell or hybrid, where it could be the lower. ", "To scale any error here, 0.1 eV is 5% of this crystal's gap in HSE06. The tests and other runs of ours that the methods' notes cite mostly used earlier builds of the programs."], "on r²SCAN+rVV10": ["Aligned by the mean electrostatic potential, HSE06's valence-band top lies 0.25 eV below r²SCAN+rVV10's, and its conduction-band bottom 0.26 eV above r²SCAN+rVV10's, whose gap is 1.48 eV with the supercell's settings. Unless it is said below, a deep level stays put while those edges move, so its depth changes by that edge's shift.", "With r²SCAN+rVV10, VASP also relaxed the states that are stable or nearly so in a larger supercell, of 120 atoms whose images lie 15.7 Å apart, and corrected them likewise. That changed their energies by +0.09 eV at +3, +0.05 eV at +1, +0.03 eV at 0, −0.02 eV at 0 with the hole trapped and −0.02 eV at −1. In that cell they and the perfect crystal were last relaxed with four k-points in place of one, which by itself changed their energies by up to 0.05 eV, except that a state with a trapped or a widely spread carrier kept one, and takes that change from a state without it. The results include those changes, while the structures and the relaxation that follows a capture are the first cell's. Any other charge takes the change of the nearest one that was repeated without a trapped carrier. Counting from the valence-band top, the first cell alone gave (+3/+1) unsettled at 0.08 eV; (+1/−1) at 0.82 eV.", "The level (+3/+1) is where those two charges cross, but the charge +2 may be stable between them, since no state was found that holds its electron, but with a calculated band mass of 0.71 free-electron masses that would be bound too tightly for a hydrogen-like model. The charge of +1 may not be stable at all, since the state at a charge of +2 may lie lower. The level (+1/−1) takes more than one electron at once (negative U), and there the charge 0 lies 0.20 eV higher.", "At a charge of −1, it has 8 Se at 3.00 to 3.66 Å and 1 As at 3.31 Å, where As had 3 Se at 2.41 to 2.44 Å and 1 As at 3.34 Å, and lies 0.8 Å off the site. At a charge of +1, it has 8 Se at 3.07 to 3.46 Å and 1 As at 3.22 Å, where As had 4 Se at 2.41 to 3.32 Å and 1 As at 3.34 Å, and lies 1.3 Å off the site, and one Se atom has moved 1.0 Å off its site, and two Se have formed a bond of 2.36 Å. At a charge of +3, it has 7 Se at 3.04 to 3.27 Å and 1 As at 3.40 Å, where As had 3 Se at 2.41 to 2.44 Å and 1 As at 3.34 Å (of which 1 Se is now 4.13 Å away), and lies 1.4 Å off the site, and 2 Se atoms have moved 0.8 to 0.9 Å off their sites, and two Se have formed a bond of 2.36 Å.", "At a charge of 0 the defect can capture an electron from the conduction-band bottom, which frees 1.41 eV. The atoms then move, by 8.9 amu^½ Å in mass-weighted distance, and give 0.71 eV to phonons, so the emission peaks at 0.70 eV. Of that relaxation, 0.05 eV is the correction for the cell's size, mostly for the ions' polarisation beyond it. The motion and its forces are only those within the cell. By the forces that set off that motion, the phonons' mean energy is 14 meV, and so the Huang–Rhys factor is 52. That makes the band 0.23 eV wide at half its height in the cold, and 0.46 eV at 300 K. The two states' parabolas cross 0.17 eV up, which is the classical barrier to capture without light. Any error in HSE06's gap passes into these energies. This capture is at the level (0/−1), 0.59 eV above the valence-band top and 1.41 eV below the conduction-band bottom. That isn't among the levels above, since the state at a charge of 0 misses being stable by 0.20 eV where it comes nearest. In that state, with one unpaired electron and 82% of the atoms' spin on two Se, it has 8 Se at 3.01 to 3.56 Å and 1 As at 3.23 Å, where As had 4 Se at 2.41 to 3.32 Å and 1 As at 3.34 Å, and lies 1.1 Å off the site. Stiff modes rule the phonons' mean energy, so the Huang–Rhys factor is a lower bound. In our tests of an earlier version of this method in GaN, emission peaks were 0.15 to 0.9 eV too low, or 4 to 26% of its gap.", "These further numbers aren't settled. With a calculated band mass of 0.71 free-electron masses, a hydrogen-like model would bind the electron at a charge of +2 by roughly 0.72 eV, though it doesn't hold for so tight an orbit.", "The level (+3/+1) lies inside r²SCAN's own valence band, and would leave the gap if it moved with that edge to HSE06's. The level (+3/+1) lies so near the valence-band top that the charge +3 may not be stable.", "The chemical potentials rest on energies at 0 K in r²SCAN+rVV10, by our DFT code, of the elements, the host and any competing phases, each relaxed within its symmetry and searched for lower magnetic states in small cells. Those phases were picked from lists of known and predicted crystals by earlier calculations and learned potentials' estimates, so one may have been missed. Unmeasured cells that seem to be only the host with a little of the guest weren't counted.", "The formation energy depends only on the difference between the two chemical potentials, and other pairs may give the same.", "The potentials depend on a compound of which our lists have no measured structure. If it isn't really so stable, the defect would usually cost less."], "on HSE06": ["Our DFT code then relaxed the perfect cell and five of the defect's structures in HSE06, on the same lattice but without dispersion forces. The perfect cell's atoms moved by up to 0.03 Å, which gained 0.11 eV, and the defect's structures were given the same moves beforehand. The valence-band top and the gap of 2.04 eV are HSE06's by our DFT code for the crystal's own cell, whose atoms were relaxed likewise, but on a k-mesh and with its symmetry kept. That widened the gap by 0.04 eV.", "At each structure's end our DFT code searched for a lower electronic state, with the net spin free. The atoms were held in that search, so it can miss a state that is lower only once they have moved. For the states that count it found none more than 0.03 eV lower.", "With r²SCAN+rVV10, VASP also relaxed the states that are stable or nearly so in a larger supercell, of 120 atoms whose images lie 15.7 Å apart, and corrected them likewise. That changed their energies by +0.09 eV at +3, +0.05 eV at +1, +0.03 eV at 0 and −0.02 eV at −1. In that cell they and the perfect crystal were last relaxed with four k-points in place of one, which by itself changed their energies by up to 0.05 eV, except that a state with a trapped or a widely spread carrier kept one, and takes that change from a state without it. HSE06 wasn't run in that cell, and its energies at those charges are given the same changes. Any other charge takes the change of the nearest one that was repeated without a trapped carrier. Where its own hole is spread and not trapped, that state takes the change of the one without it.", "As the Fermi level rises through the gap, the defect's charge seems to go from +3 to +1, then −1. (+3/+1) isn't settled: at a charge of +2, no state was found that holds its electron, but with a calculated band mass of 0.71 free-electron masses that would be bound too tightly for a hydrogen-like model. Whatever that state's energy, the charges +3 and +1 cross 0.12 eV above the valence-band top and 1.92 eV below the conduction-band bottom. The charge of +1 may not be stable at all, since the state at a charge of +2 may lie lower. (+1/−1) lies 0.94 eV above the valence-band top and 1.10 eV below the conduction-band bottom. It takes more than one electron at once (negative U), and there the charge 0 lies 0.27 eV higher.", "Counting from the valence-band top, the study from r²SCAN+rVV10's energies, in HSE06's gap of 2.00 eV on r²SCAN's structure, has (+3/+1) unsettled at 0.06 eV; (+1/−1) at 0.79 eV.", "At a charge of −1, it has 7 Se at 2.97 to 3.37 Å and 1 As at 3.35 Å, where As had 5 Se at 2.40 to 3.56 Å and 1 As at 3.35 Å, and lies 0.8 Å off the site. At a charge of +1, it has 8 Se at 3.05 to 3.47 Å and 1 As at 3.25 Å, where As had 4 Se at 2.40 to 3.30 Å and 1 As at 3.35 Å, and lies 1.3 Å off the site, and one Se atom has moved 1.0 Å off its site, and two Se have formed a bond of 2.34 Å. At a charge of +3, it has 7 Se at 3.03 to 3.28 Å and 1 As at 3.44 Å, where As had 3 Se at 2.40 to 2.43 Å and 1 As at 3.35 Å (of which 1 Se is now 4.19 Å away), and lies 1.4 Å off the site, and 2 Se atoms have moved 0.9 Å off their sites, and two Se have formed a bond of 2.34 Å.", "The defect's own relaxation in HSE06 gained 0.04 eV at +3, 0.02 eV at +1, 0.02 eV at 0 and 0.02 eV at −1.", "The following capture's numbers are only for information, and aren't settled, since one of its two states isn't counted as stable. At a charge of 0 the defect can capture an electron from the conduction-band bottom, which frees 1.36 eV. The atoms then move, by 9.4 amu^½ Å in mass-weighted distance, and give 0.88 eV to phonons, so the emission peaks at 0.48 eV. Of that relaxation, 0.06 eV is the correction for the cell's size, mostly for the ions' polarisation beyond it. The motion and its forces are only those within the cell. By the forces that set off that motion, the phonons' mean energy is 15 meV, and so the Huang–Rhys factor is 60. That makes the band 0.27 eV wide at half its height in the cold, and 0.51 eV at 300 K. The two states' parabolas cross 0.07 eV up, which is the classical barrier to capture without light. Any error in HSE06's gap passes into these energies. This capture is at the level (0/−1), 0.67 eV above the valence-band top and 1.36 eV below the conduction-band bottom. That isn't among the levels above, since the state at a charge of 0 misses being stable by 0.27 eV where it comes nearest. In that state, with one unpaired electron and 80% of the atoms' spin on two Se, it has 8 Se at 3.01 to 3.59 Å and 1 As at 3.26 Å, where As had 4 Se at 2.40 to 3.30 Å and 1 As at 3.35 Å, and lies 1.1 Å off the site."], "on DD-RSH-CAM": ["Our DFT code then relaxed the perfect cell and five of the defect's structures in DD-RSH-CAM, on the same lattice but without dispersion forces. The perfect cell's atoms moved by up to 0.03 Å, which gained 0.12 eV, and the defect's structures were given the same moves beforehand. The valence-band top and the gap of 2.16 eV are DD-RSH-CAM's by our DFT code for the crystal's own cell, whose atoms were relaxed likewise, but on a k-mesh and with its symmetry kept. That widened the gap by 0.04 eV. DD-RSH-CAM's share of exact exchange falls from 100% at short range to 11% at long range, which is the inverse of the crystal's electronic permittivity, and is half way between at 0.4 Å.", "At each structure's end our DFT code searched for a lower electronic state, with the net spin free. The atoms were held in that search, so it can miss a state that is lower only once they have moved. For the states that count it found none more than 0.03 eV lower.", "With r²SCAN+rVV10, VASP also relaxed the states that are stable or nearly so in a larger supercell, of 120 atoms whose images lie 15.7 Å apart, and corrected them likewise. That changed their energies by +0.09 eV at +3, +0.05 eV at +1, +0.03 eV at 0 and −0.02 eV at −1. In that cell they and the perfect crystal were last relaxed with four k-points in place of one, which by itself changed their energies by up to 0.05 eV, except that a state with a trapped or a widely spread carrier kept one, and takes that change from a state without it. DD-RSH-CAM wasn't run in that cell, and its energies at those charges are given the same changes. Any other charge takes the change of the nearest one that was repeated without a trapped carrier. Where its own hole is spread and not trapped, that state takes the change of the one without it.", "As the Fermi level rises through the gap, the defect's charge seems to go from +3 to +1, then −1. (+3/+1) isn't settled: at a charge of +2, no state was found that holds its electron, but with a calculated band mass of 0.71 free-electron masses that would be bound too tightly for a hydrogen-like model. Whatever that state's energy, the charges +3 and +1 cross 0.19 eV above the valence-band top and 1.97 eV below the conduction-band bottom. The charge of +1 may not be stable at all, since the state at a charge of +2 may lie lower. (+1/−1) lies 1.00 eV above the valence-band top and 1.15 eV below the conduction-band bottom. It takes more than one electron at once (negative U), and there the charge 0 lies 0.26 eV higher.", "Counting from the valence-band top, the study from r²SCAN+rVV10's energies, in HSE06's gap of 2.0 eV, has (+3/+1) unsettled at 0.06 eV; (+1/−1) at 0.79 eV. That puts (+1/−1) 1.21 eV below HSE06's conduction-band bottom.", "At a charge of −1, it has 7 Se at 2.97 to 3.36 Å and 1 As at 3.35 Å, where As had 3 Se at 2.39 to 2.43 Å and 1 As at 3.35 Å, and lies 0.8 Å off the site. At a charge of +1, it has 8 Se at 3.05 to 3.47 Å and 1 As at 3.25 Å, where As had 4 Se at 2.39 to 3.30 Å and 1 As at 3.35 Å, and lies 1.3 Å off the site, and one Se atom has moved 1.0 Å off its site, and two Se have formed a bond of 2.34 Å. At a charge of +3, it has 7 Se at 3.04 to 3.28 Å and 1 As at 3.42 Å, where As had 3 Se at 2.39 to 2.43 Å and 1 As at 3.35 Å (of which 1 Se is now 4.19 Å away), and lies 1.4 Å off the site, and 2 Se atoms have moved 0.9 Å off their sites, and two Se have formed a bond of 2.34 Å.", "The defect's own relaxation in DD-RSH-CAM gained 0.04 eV at +3, 0.02 eV at +1, 0.02 eV at 0 and 0.02 eV at −1.", "The following capture's numbers are only for information, and aren't settled, since one of its two states isn't counted as stable. At a charge of 0 the defect can capture an electron from the conduction-band bottom, which frees 1.42 eV. The atoms then move, by 9.4 amu^½ Å in mass-weighted distance, and give 0.87 eV to phonons, so the emission peaks at 0.55 eV. Of that relaxation, 0.06 eV is the correction for the cell's size, mostly for the ions' polarisation beyond it. The motion and its forces are only those within the cell. By the forces that set off that motion, the phonons' mean energy is 15 meV, and so the Huang–Rhys factor is 60. That makes the band 0.26 eV wide at half its height in the cold, and 0.50 eV at 300 K. The two states' parabolas cross 0.09 eV up, which is the classical barrier to capture without light. Any error in DD-RSH-CAM's gap passes into these energies. This capture is at the level (0/−1), 0.74 eV above the valence-band top and 1.42 eV below the conduction-band bottom. That isn't among the levels above, since the state at a charge of 0 misses being stable by 0.26 eV where it comes nearest. In that state, with one unpaired electron and 81% of the atoms' spin on two Se, it has 8 Se at 3.01 to 3.59 Å and 1 As at 3.25 Å, where As had 4 Se at 2.39 to 3.30 Å and 1 As at 3.35 Å, and lies 1.1 Å off the site."]}, "run_times": ["HSE06 single point, with a search for lower states, in our DFT code, 2 runs (60 atoms): 222 to 385 s each on 8 vCPUs (AMD EPYC, Intel Xeon).", "HSE06 relaxation, with a search for lower states, in our DFT code (60 atoms): 16 s on one H200.", "HSE06 band edges of the host in our DFT code (20 atoms): 18 s on 16 vCPUs (AMD EPYC).", "HSE06 relaxation of the host's own cell in our DFT code (20 atoms): 133 s on 8 vCPUs (Intel Xeon).", "HSE06 band edges of the host in our DFT code (20 atoms): 52 s on 8 vCPUs (AMD EPYC).", "HSE06 relaxation, with a search for lower states, in our DFT code, 5 runs (60 atoms): 501 to 1,011 s each on 8 vCPUs (AMD EPYC, Intel Xeon).", "DD-RSH-CAM single point, with a search for lower states, in our DFT code, 2 runs (60 atoms): 281 to 384 s each on 8 vCPUs (AMD EPYC, Intel Xeon).", "DD-RSH-CAM relaxation, with a search for lower states, in our DFT code, 6 runs (60 atoms): 313 to 2,885 s each on 8 vCPUs (AMD EPYC, Intel Xeon).", "DD-RSH-CAM band edges of the host in our DFT code (20 atoms): 24 s on 16 vCPUs (AMD EPYC).", "DD-RSH-CAM relaxation of the host's own cell in our DFT code (20 atoms): 84 s on 8 vCPUs (AMD EPYC).", "DD-RSH-CAM band edges of the host in our DFT code (20 atoms): 127 s on 8 vCPUs (Intel Xeon).", "HSE06 single point of a reference in our DFT code, 2 runs (1 to 2 atoms): 14 to 28 s each on 8 vCPUs (AMD EPYC, Intel Xeon).", "r²SCAN+rVV10 single point, with a search for lower states, in our DFT code, 4 runs (60 atoms): 60 to 223 s each on 8 vCPUs (AMD EPYC, Intel Xeon).", "r²SCAN+rVV10 single point of a reference in our DFT code, 2 runs (1 to 2 atoms): 7 to 8 s each on 8 vCPUs (Intel Xeon)."]}